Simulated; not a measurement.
{"formula": "RhAu5Zn8", "space_group": "I-4", "property": "Mössbauer parameters", "of": {"nucleus": "197Au"}, "method": {"name": "r²SCAN", "program": "dft", "known_error": "Those of linear gold(I) were 11 to 38% too small, and those of square-planar gold(III) up to 1.9 mm/s off, most of all where the measured one is near zero."}, "notes": ["Spin–orbit coupling is left out, which can move the gradients at and beside Au. In our tests it moved some heavy elements' by next to nothing, and Bi's in Bi₂Se₃ by over half.", "The line was fitted to shifts from −1.47 to +2.45 mm/s, so one outside that range may be further off."], "caution": "Some of these results are doubtful; see the notes after them.", "values": {"sites": {"Au1": {"isomer_shift_mm_per_s": null, "quadrupole_splitting_mm_per_s": -0.3, "Vzz_1e21_V_per_m2": -2.79, "asymmetry": 0, "Vzz_axis": "along c"}, "Au2": {"isomer_shift_mm_per_s": null, "quadrupole_splitting_mm_per_s": 0.33, "Vzz_1e21_V_per_m2": 3.05, "asymmetry": 0.25, "Vzz_axis": "at right angles to c"}}}, "structure": {"cell": {"a": 7.727, "c": 7.534}, "sites": [["Rh", "2a", 0, 0, 0], ["Au", "2c", 0, 0.5, 0.25], ["Au", "8g", 0.1149, 0.2669, 0.6264], ["Zn", "8g", 0.0709, 0.161, 0.2929], ["Zn", "8g", 0.0905, 0.3162, 0.9701]], "relaxed_in": "r²SCAN", "starting_structure": "a calculated one from the Alexandria database"}, "ground_state": {"method": "r²SCAN", "program": "dft", "energy_above_hull_meV_per_atom": 104, "magnetic_order": "none"}, "notes_on_the_results": {"notes": ["The parameters are for atoms at rest. Velocities are for the γ ray of 77.3 keV. The splitting has the sign of eQVzz, for the ground level's tabulated quadrupole moment Q of +547 mb (Stone, IAEA, INDC(NDS)-0833, 2021). A site's number counts its element's sites in the structure's order.", "At Au1 the isomer shift comes out as +4.93 mm/s.", "At Au1, a coarser mesh of k-points changes the quadrupole splitting by 0.03 mm/s.", "At Au2 the isomer shift comes out as +3.94 mm/s.", "At Au2, a coarser mesh of k-points changes the quadrupole splitting by 0.03 mm/s.", "By Löwdin's projections in the DFT code, Au1's d orbitals hold 9.79 electrons, and dxy + dx²−y² − (dxz + dyz)/2 − dz² is +0.01, with z along the axis of Vzz; Au2's d orbitals hold 9.79 electrons, and dxy + dx²−y² − (dxz + dyz)/2 − dz² is −0.01, with z along the axis of Vzz. These counts move charge from anions to cations, so they compare only between sites with like neighbours, and to about 0.03 electron. A positive imbalance makes Vzz more positive, but uneven p orbitals, which aren't counted, often outweigh it.", "The isomer shift is against a source in Pt, from the density at the nucleus by a straight line that is fitted to the measured shifts of 12 sites. It misses those by nearly a fifth of their range, so the shift isn't given as a value."]}, "run_times": {"this_property": ["r²SCAN single point with electric field gradients (14 atoms, 864 k-points): 3.5 min on 4 vCPUs (Intel Xeon).", "r²SCAN single point with electric field gradients on a coarser k-mesh as a check (14 atoms, 500 k-points): 56 s on 4 vCPUs (Intel Xeon).", "r²SCAN single point (14 atoms, 500 k-points): 35 s on 16 vCPUs (Intel Xeon).", "Together these used 27 vCPU-minutes."]}}